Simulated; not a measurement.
{"formula": "MoSeS", "space_group": "R3m", "property": "point defect", "of": {"defect": "S vacancy"}, "method": {"name": "HSE06 supercell at one k-point, with the atoms held where r²SCAN+rVV10 left them after a search in PBEsol, and corrected for its size", "program": "VASP 6.6.1, with our DFT code for the band gap and the permittivities, our DFT code for the step to the valence-band top, and pydefect 0.10.1 for the correction", "known_error": "Seven anion vacancies' levels were 0.5 eV from measured ones on average. Any check of this hybrid's levels against measurement, here or in the notes, used r²SCAN's step from the supercell's highest filled level to the valence-band top. None was repeated with the hybrid's own step, which is used here. That step is calculated in our DFT code, and is taken to be the same in VASP."}, "notes": ["Charges from +2 to −2 were calculated, in a supercell of 48 atoms whose images lie 9.8 Å apart. There, at one mean-value k-point, away from Γ, VASP relaxed ten defect structures with PBEsol, and then, with r²SCAN+rVV10, the best at each charge that the defect held. A relaxation stops, often at its first step in the second functional, once it is predicted to gain under 4 meV more in the first or 8 meV in the second, and that gain is counted. One that runs out of steps may have up to 50 meV left. The size correction (after Kumagai and Oba) uses a static permittivity of 6.6 to 16.0 by axis.", "Each charge's spin was chosen in PBEsol, at a k-point that splits degenerate levels, so a higher one may be the true one."], "caution": "Some of these results are doubtful; see the notes after them.", "values": {"host_band_gap_eV": 1.38, "stable_charges": [0, -1, -2], "transition_levels": [{"charges": "0/-1", "above_valence_band_eV": null, "below_conduction_band_eV": null}, {"charges": "-1/-2", "above_valence_band_eV": 1.24, "below_conduction_band_eV": 0.14}]}, "structure": {"cell": {"a": 3.241, "c": 19.07}, "sites": [["Mo", "3a", 0, 0, 0], ["Se", "3a", 0, 0, 0.2447], ["S", "3a", 0, 0, 0.4131]], "relaxed_in": "r²SCAN+rVV10", "starting_structure": "a calculated one from the Open Quantum Materials Database"}, "ground_state": {"method": "r²SCAN+rVV10", "program": "our DFT code", "energy_above_hull_meV_per_atom": 7, "magnetic_order": "none"}, "notes_on_the_results": {"notes": ["VASP then ran HSE06 on four of the defect's structures and on the perfect cell, with the atoms held. Those are the states that were stable in r²SCAN or might become so, and the hybrid hasn't tested any other charge. The valence-band top is the perfect cell's highest level, moved by HSE06's own step from its k-point to the true top, and the gap of 1.4 eV is HSE06's by our DFT code. The step from the perfect cell's highest filled level to the valence-band top is 0.53 eV, by two HSE06 runs in our DFT code on r²SCAN+rVV10's structures: the perfect supercell at its one k-point, and the crystal's own cell on a k-mesh. Having only one k-point shifts that level, usually downwards through the exact exchange, and counting the step from it cancels that error.", "As the Fermi level rises through the gap, the defect's charge goes from 0 to −1, then −2. (−1/−2) lies 1.24 eV above the valence-band top and 0.14 eV below the conduction-band bottom.", "At a charge of 0, its 3 nearest Mo (at first 2.41 Å away) move by under 0.05 Å on average. At a charge of −1, with one unpaired electron and 82% of the atoms' spin on three Mo, its 3 nearest Mo (at first 2.41 Å away) move about 0.05 Å outwards. At a charge of −2, with two unpaired electrons and 76% of the atoms' spin on three Mo, its 3 nearest Mo (at first 2.41 Å away) move about 0.05 Å outwards.", "That near the conduction-band bottom, and at so high a charge, (−1/−2) may not lie in the gap at all, given the error of the correction for the cell's size.", "Separate calculations, on this crystal or similar ones, suggest that, at a charge of 0, the vacancy may have a lower structure than this search found, in which an atom of another element has left its own site for the empty one. So the values that this is estimated to change most aren't given, and others may be off by some tenths of an eV. The other values and notes are for the structures that were found, which may persist behind a barrier that wasn't calculated.", "The remaining notes are on the crystal's structure and ground state.", "At its size, the gap in r²SCAN+rVV10 is typically 20 to 40% too narrow, by our tests, and can be under half the real one."]}, "run_times": {"this_property": ["Our DFT code, r²SCAN single point, 2 runs (3 atoms): 3 s (196 k-points) and 4 s (722 k-points) on 4 vCPUs (AMD EPYC).", "Our DFT code, r²SCAN single point with band energies, 3 runs (3 atoms): from 4 s (196 k-points, bands at 37 k-points) to 6 s (432 k-points, bands at 4 k-points) on 4 vCPUs (AMD EPYC), summing to 16 s.", "Our DFT code, HSE06 single point with band energies (3 atoms, 432 k-points, bands at 3 k-points): 39 s on 16 vCPUs (AMD EPYC).", "Our DFT code, r²SCAN DFPT Γ-point phonons, permittivity and Born charges with their ground state (3 atoms, 338 k-points, further k-points of its own for the field's response): 28 s on 4 vCPUs (AMD EPYC).", "pydefect, finite-size charge corrections, 15 runs: 1 to 3 s each on 4 vCPUs (AMD EPYC), summing to 27 s.", "Our DFT code, HSE06 single point of the perfect supercell for the step to the valence-band top (48 atoms, 1 k-point): 23 s on 16 vCPUs (Intel Xeon).", "Our DFT code, HSE06 single point with band edges for the step to the valence-band top (3 atoms, 324 k-points): 15 s on 16 vCPUs (Intel Xeon).", "Its runs, timed or not, include those on the perfect crystal, and the semilocal search for the defect's structures."]}}